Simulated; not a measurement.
{"material": "HfNi₂Si₂ on GaN(10-10)", "family": "contacts to nitride semiconductors", "design": {"semiconductor": "GaN", "face": "(10-10)", "contact": "HfNi2Si2"}, "name": "HfNi₂Si₂ on GaN(10-10)", "semiconductor": "GaN", "semiconductor_face": "(10-10)", "contact": "HfNi2Si2", "contact_structure": "relaxed from COD 1539240", "contact_space_group": "I4/mmm", "spin": "none, so any magnetic order is left out", "terminating_element": null, "segregated_element": null, "method": "Periodic cells of alternating semiconductor and contact, each with two interfaces and its own orientation of the contact, which takes the strain. The learned potential PET-MAD chose each cell's endings and arrangement. Our DFT code then relaxed all but the semiconductor's middle in r²SCAN (PAW, 480 eV). A barrier joins r²SCAN's Fermi level to the bulk's HSE06 band edges through the electrostatic potential in that middle, with spin–orbit coupling in the valence edge. It and the interface energy are means of the cell's two interfaces. The interface energy is against the bulk semiconductor and the strained contact, whose strain energy is the learned potential's, at the chemical potentials given, which are in the middle of any range that is left free, and against the pure element for any added atoms. That with no reservoir has each cell at the potentials that favour it least, of those that the two crystals allow. A relaxation has settled once its forces are under 0.12 eV/Å and the next step promises under 0.03 eV, or once they are under 0.35 eV/Å and two steps have gained under 0.03 eV.", "check_against_measurements": {"summary": "This method failed its comparison with measurements on such contacts. Against published electron barriers of 13 contacts on GaN and AlN, it was 1.16 eV off (root mean square), though studies of n-type and p-type layers differ by more than that among themselves. Within one study, the difference between two contacts was 1.00 eV off, which is worse than the 0.42 eV of predicting none. AlGaN₂, BN, most compounds and interface energies are unchecked. That comparison came before the search was made to favour stoichiometric faces, and a rerun of most of its cases was still worse than predicting none. The calculated gaps of GaN and AlN are 3.15 and 5.61 eV, against a measured 3.43 (Liu et al., MRS Proceedings) and 6.02 (Physical Review B 82, 075208, 2010). So these values are this method's, and aren't known to be a real contact's.", "properties": {}}, "notes": ["every interface is clean and at 0 K; the search lets the outer 3 to 4 Å of each crystal mix, which for a reactive metal can take up most or all of the contact, as that may be only 11 Å thick", "the search is short and can miss the lowest arrangement, and the barriers have no image lowering or band bending", "the k-mesh is shifted to leave out the zone's centre, so states at a band's very edge aren't sampled; a negative barrier means that the Fermi level lies in the band, and its size is rough", "VASP supplied the band edges' small steps from the k-mesh to the true extrema, and the spin–orbit shift", "in choosing the cells, any more or less N than a stoichiometric face has was priced at whichever end of the semiconductor's range of chemical potentials favours it least"], "electron_barrier_eV": 0.74, "hole_barrier_eV": 2.41, "hse06_band_gap_eV": 3.15, "interface_energy_J_per_m2": 1.66, "interface_energy_with_no_reservoir_J_per_m2": 2.08, "values_are": "means over the cells", "cells_without_a_result": 0, "barrier_standard_error_eV": 0.19, "barrier_standard_error_is": "from the 0.27 eV by which such a contact's cells usually scatter", "chemical_potentials_against_the_elements_eV": {"Ga": -0.65, "N": -0.65, "Hf": -1.29, "Ni": -0.65, "Si": -0.65}, "cells": [{"contact_face": "(110)", "contact_strains_percent": [-0.6, -1.4], "area_angstrom2": 49.7, "formula": "Ga48Hf12N48Ni20Si24", "electron_barrier_eV": 0.83, "hole_barrier_eV": 2.32, "interface_energy_J_per_m2": 1.79, "k_mesh": [6, 4, 1], "largest_force_eV_per_angstrom": 0.116, "relaxation_settled": true, "thickest_mixed_layer_angstrom": 0.0, "contact_atoms": 56, "contact_atoms_over_3.6_angstrom_from_the_semiconductors": 42, "structure_from_the_learned_potential": {"lattice_angstrom": [[0.0, 5.194, 0.0], [-9.565, 0.0, 0.0], [1.594, -2.581, 37.883]], "species": ["Si", "Hf", "Si", "Si", "Hf", "Si", "Ni", "Ni", "Ni", "Ni", "Hf", "Si", "Hf", "Si", "Si", "Si", "N", "Ga", "N", "Ga", "N", "Ga", "Ga", "Ga", "N", "N", "Ga", "N", "N", "N", "Ga", "N", "Ga", "Ga", "N", "N", "N", "Ga", "Ga", "Ga", "Ga", "N", "Ga", "N", "Ga", "N", "Ga", "N", "Ga", "N", "Ga", "N", "Ga", "N", "Ga", "N", "Ga", "N", "Ga", "N", "Ga", "N", "Ga", "N", "Ga", "N", "Ga", "N", "Ga", "N", "Ga", "N", "Ga", "N", "Ga", "N", "Ga", "N", "Ga", "N", "Ga", "N", "Ga", "N", "Ga", "N", "Ga", "N", "Ga", "Ga", "Ga", "N", "N", "N", "Ga", "Ga", "N", "Ga", "N", "N", "N", "Ga", "N", "N", "Ga", "Ga", "Ga", "N", "Ga", "N", "Ga", "N", "Si", "Si", "Si", "Hf", "Si", "Hf", "Ni", "Ni", "Ni", "Ni", "Si", "Hf", "Si", "Si", "Hf", "Si", "Ni", "Ni", "Ni", "Ni", "Hf", "Hf", "Si", "Si", "Si", "Si", "Ni", "Ni", "Ni", "Ni", "Hf", "Hf", "Si", "Si", "Si", "Si", "Ni", "Ni", "Ni", "Ni"], "cartesian_positions_angstrom": [[-2.321, 0.538, -15.026], [-3.47, 3.136, -15.034], [-9.33, 3.131, -14.972], [-4.642, 0.534, -14.914], [-8.255, 0.532, -14.961], [-7.023, 3.136, -14.878], [-1.125, 4.366, -13.654], [-1.132, 1.904, -13.641], [-5.749, 1.891, -13.424], [-5.759, 4.382, -13.422], [-3.323, 0.536, -12.573], [-7.233, 0.562, -12.379], [-8.22, 3.152, -12.307], [-0.101, 0.549, -12.253], [-2.119, 3.12, -11.971], [-4.543, 3.098, -11.88], [-1.629, 3.253, -10.206], [-4.775, 0.062, -10.178], [-8.015, 3.217, -10.178], [-1.527, 0.063, -10.123], [-4.815, 3.239, -10.106], [-7.97, 5.182, -10.051], [-6.416, 2.577, -9.237], [-0.023, 2.58, -9.232], [-3.146, 0.663, -9.191], [-6.358, 0.628, -9.18], [-3.201, 2.609, -9.186], [-9.534, 0.636, -9.111], [-6.387, 3.223, -7.394], [-0.016, 3.227, -7.391], [-3.177, 5.192, -7.335], [-3.189, 3.24, -7.366], [-6.366, 5.18, -7.334], [-9.56, 5.18, -7.295], [-4.774, 0.638, -6.44], [-1.594, 0.638, -6.42], [-7.957, 0.63, -6.422], [-7.976, 2.587, -6.449], [-4.793, 2.594, -6.445], [-1.595, 2.591, -6.434], [-4.781, 0.001, -4.588], [-4.785, 3.238, -4.613], [-1.596, -0.001, -4.578], [-1.594, 3.238, -4.606], [-7.968, -0.003, -4.58], [-7.973, 3.235, -4.615], [-6.377, 2.599, -3.682], [-6.377, 0.642, -3.682], [-3.188, 2.599, -3.682], [-3.188, 0.642, -3.682], [0.0, 2.599, -3.682], [0.0, 0.642, -3.682], [-3.188, 0.002, -1.841], [-3.188, 3.239, -1.841], [0.0, 0.002, -1.841], [0.0, 3.239, -1.841], [-6.377, 0.002, -1.841], [-6.377, 3.239, -1.841], [-4.783, 2.599, -0.92], [-4.783, 0.642, -0.92], [-1.594, 2.599, -0.92], [-1.594, 0.642, -0.92], [-7.971, 2.599, -0.92], [-7.971, 0.642, -0.92], [-1.594, 0.002, 0.92], [-1.594, 3.239, 0.92], [-7.971, 0.002, 0.92], [-7.971, 3.239, 0.92], [-4.783, 0.002, 0.92], [-4.783, 3.239, 0.92], [-3.188, 2.599, 1.841], [-3.188, 0.642, 1.841], [0.0, 2.599, 1.841], [0.0, 0.642, 1.841], [-6.377, 2.599, 1.841], [-6.377, 0.642, 1.841], [0.0, 0.002, 3.682], [0.0, 3.239, 3.682], [-6.377, 0.002, 3.682], [-6.377, 3.239, 3.682], [-3.188, 0.002, 3.682], [-3.188, 3.239, 3.682], [-1.591, 2.596, 4.581], [-1.597, 0.64, 4.614], [-7.969, 2.6, 4.589], [-7.973, 0.643, 4.612], [-4.784, 2.598, 4.579], [-4.783, 0.644, 4.605], [-4.783, 5.195, 6.434], [-7.981, 5.198, 6.445], [-1.598, 5.191, 6.45], [-1.579, 3.235, 6.423], [-4.78, 3.243, 6.42], [-7.962, 3.242, 6.44], [-3.181, 2.592, 7.295], [-9.553, 2.592, 7.335], [-6.377, 0.651, 7.365], [-6.364, 2.604, 7.335], [-3.204, 0.638, 7.391], [-0.01, 0.635, 7.394], [-3.156, 3.247, 9.111], [-6.389, 5.219, 9.186], [-9.545, 3.237, 9.181], [-6.332, 3.273, 9.19], [-3.211, 5.191, 9.233], [-0.038, 5.186, 9.237], [-1.592, 2.602, 10.054], [-8.003, 0.654, 10.106], [-4.713, 2.675, 10.122], [-1.638, 0.634, 10.179], [-7.962, 2.67, 10.177], [-4.818, 0.67, 10.206], [-7.73, 0.519, 11.88], [-5.31, 0.545, 11.968], [-3.286, 3.158, 12.256], [-1.845, 0.57, 12.308], [-0.854, 3.172, 12.379], [-6.508, 3.151, 12.572], [-8.941, 1.802, 13.425], [-8.94, 4.504, 13.427], [-4.319, 4.517, 13.639], [-4.315, 1.784, 13.655], [-0.646, 0.555, 14.879], [-1.878, 3.144, 14.963], [-7.829, 3.148, 14.917], [-2.953, 0.548, 14.976], [-6.657, 0.555, 15.036], [-5.509, 3.15, 15.027], [-9.045, 1.85, 16.263], [-4.233, 4.456, 16.294], [-9.043, 4.45, 16.257], [-4.229, 1.841, 16.299], [-6.655, 3.148, 17.623], [-1.843, 0.553, 17.619], [-0.713, 3.15, 17.609], [-5.514, 0.55, 17.623], [-2.99, 3.15, 17.622], [-7.796, 0.551, 17.612], [-9.035, 4.446, 18.945], [-4.252, 1.852, 18.94], [-9.032, 1.852, 18.946], [-4.249, 4.446, 18.941], [-6.626, 0.553, 20.266], [-1.872, 3.149, 20.261], [-0.732, 0.551, 20.263], [-5.496, 3.15, 20.276], [-3.014, 0.551, 20.274], [-7.773, 3.15, 20.264], [-9.014, 1.841, 21.587], [-4.262, 4.449, 21.629], [-9.012, 4.457, 21.592], [-4.261, 1.849, 21.622]]}, "structure_relaxed_in_r2scan": {"lattice_angstrom": [[0.0, 5.194, 0.0], [-9.565, 0.0, 0.0], [1.613, -2.587, 37.902]], "species": ["Si", "Hf", "Si", "Si", "Hf", "Si", "Ni", "Ni", "Ni", "Ni", "Hf", "Si", "Hf", "Si", "Si", "Si", "N", "Ga", "N", "Ga", "N", "Ga", "Ga", "Ga", "N", "N", "Ga", "N", "N", "N", "Ga", "N", "Ga", "Ga", "N", "N", "N", "Ga", "Ga", "Ga", "Ga", "N", "Ga", "N", "Ga", "N", "Ga", "N", "Ga", "N", "Ga", "N", "Ga", "N", "Ga", "N", "Ga", "N", "Ga", "N", "Ga", "N", "Ga", "N", "Ga", "N", "Ga", "N", "Ga", "N", "Ga", "N", "Ga", "N", "Ga", "N", "Ga", "N", "Ga", "N", "Ga", "N", "Ga", "N", "Ga", "N", "Ga", "N", "Ga", "Ga", "Ga", "N", "N", "N", "Ga", "Ga", "N", "Ga", "N", "N", "N", "Ga", "N", "N", "Ga", "Ga", "Ga", "N", "Ga", "N", "Ga", "N", "Si", "Si", "Si", "Hf", "Si", "Hf", "Ni", "Ni", "Ni", "Ni", "Si", "Hf", "Si", "Si", "Hf", "Si", "Ni", "Ni", "Ni", "Ni", "Hf", "Hf", "Si", "Si", "Si", "Si", "Ni", "Ni", "Ni", "Ni", "Hf", "Hf", "Si", "Si", "Si", "Si", "Ni", "Ni", "Ni", "Ni"], "cartesian_positions_angstrom": [[-2.36, 0.553, -15.026], [-3.522, 3.156, -15.063], [-9.346, 3.134, -15.002], [-4.705, 0.551, -14.897], [-8.282, 0.534, -14.959], [-7.023, 3.138, -14.878], [-1.165, 4.353, -13.685], [-1.156, 1.927, -13.657], [-5.783, 1.905, -13.354], [-5.789, 4.385, -13.378], [-3.351, 0.542, -12.568], [-7.292, 0.571, -12.375], [-8.245, 3.167, -12.324], [-0.171, 0.543, -12.285], [-2.145, 3.119, -11.977], [-4.538, 3.12, -11.844], [-1.633, 3.257, -10.204], [-4.747, 0.085, -10.189], [-8.019, 3.224, -10.185], [-1.509, 0.061, -10.123], [-4.812, 3.259, -10.068], [-7.938, 5.188, -10.065], [-6.415, 2.587, -9.237], [-0.025, 2.587, -9.24], [-3.12, 0.671, -9.174], [-6.341, 0.642, -9.181], [-3.196, 2.614, -9.181], [-9.511, 0.646, -9.119], [-6.388, 3.23, -7.384], [-0.013, 3.232, -7.389], [-3.168, 5.196, -7.342], [-3.184, 3.245, -7.352], [-6.359, 5.184, -7.348], [-9.551, 5.186, -7.31], [-4.769, 0.641, -6.439], [-1.583, 0.641, -6.417], [-7.95, 0.636, -6.424], [-7.975, 2.59, -6.452], [-4.791, 2.597, -6.449], [-1.591, 2.593, -6.435], [-4.781, 0.001, -4.596], [-4.785, 3.238, -4.609], [-1.594, -0.001, -4.585], [-1.593, 3.239, -4.601], [-7.968, -0.002, -4.59], [-7.974, 3.236, -4.611], [-6.377, 2.599, -3.682], [-6.377, 0.642, -3.682], [-3.188, 2.599, -3.682], [-3.188, 0.642, -3.682], [0.0, 2.599, -3.682], [0.0, 0.642, -3.682], [-3.188, 0.002, -1.841], [-3.188, 3.239, -1.841], [0.0, 0.002, -1.841], [0.0, 3.239, -1.841], [-6.377, 0.002, -1.841], [-6.377, 3.239, -1.841], [-4.783, 2.599, -0.92], [-4.783, 0.642, -0.92], [-1.594, 2.599, -0.92], [-1.594, 0.642, -0.92], [-7.971, 2.599, -0.92], [-7.971, 0.642, -0.92], [-1.594, 0.002, 0.92], [-1.594, 3.239, 0.92], [-7.971, 0.002, 0.92], [-7.971, 3.239, 0.92], [-4.783, 0.002, 0.92], [-4.783, 3.239, 0.92], [-3.188, 2.599, 1.841], [-3.188, 0.642, 1.841], [0.0, 2.599, 1.841], [0.0, 0.642, 1.841], [-6.377, 2.599, 1.841], [-6.377, 0.642, 1.841], [0.0, 0.002, 3.682], [0.0, 3.239, 3.682], [-6.377, 0.002, 3.682], [-6.377, 3.239, 3.682], [-3.188, 0.002, 3.682], [-3.188, 3.239, 3.682], [-1.59, 2.596, 4.59], [-1.597, 0.64, 4.61], [-7.97, 2.599, 4.596], [-7.973, 0.642, 4.608], [-4.782, 2.597, 4.585], [-4.782, 0.643, 4.6], [-4.779, 5.194, 6.435], [-7.979, 5.197, 6.449], [-1.598, 5.191, 6.452], [-1.572, 3.236, 6.423], [-4.771, 3.242, 6.416], [-7.957, 3.242, 6.438], [-3.174, 2.593, 7.31], [-9.547, 2.592, 7.348], [-6.372, 0.653, 7.351], [-6.356, 2.603, 7.342], [-3.2, 0.64, 7.388], [-0.01, 0.638, 7.384], [-3.133, 3.249, 9.118], [-6.382, 5.217, 9.18], [-9.528, 3.246, 9.18], [-6.309, 3.274, 9.174], [-3.211, 5.19, 9.239], [-0.036, 5.19, 9.237], [-1.56, 2.598, 10.064], [-7.998, 0.669, 10.068], [-4.697, 2.665, 10.123], [-1.64, 0.633, 10.184], [-7.935, 2.688, 10.188], [-4.819, 0.667, 10.2], [-7.72, 0.531, 11.844], [-5.327, 0.532, 11.974], [-3.349, 3.148, 12.283], [-1.859, 0.58, 12.324], [-0.905, 3.177, 12.373], [-6.529, 3.148, 12.564], [-8.967, 1.799, 13.377], [-8.963, 4.511, 13.353], [-4.333, 4.534, 13.653], [-4.343, 1.765, 13.682], [-0.635, 0.552, 14.877], [-1.892, 3.141, 14.957], [-7.88, 3.158, 14.894], [-2.957, 0.547, 14.999], [-6.696, 0.57, 15.06], [-5.535, 3.16, 15.023], [-9.058, 1.853, 16.272], [-4.257, 4.46, 16.298], [-9.058, 4.451, 16.274], [-4.258, 1.842, 16.297], [-6.685, 3.152, 17.621], [-1.853, 0.552, 17.626], [-0.717, 3.15, 17.617], [-5.53, 0.554, 17.63], [-3.006, 3.15, 17.612], [-7.827, 0.556, 17.63], [-9.049, 4.444, 18.967], [-4.267, 1.857, 18.93], [-9.049, 1.858, 18.969], [-4.266, 4.444, 18.932], [-6.634, 0.552, 20.273], [-1.9, 3.152, 20.277], [-0.746, 0.554, 20.269], [-5.498, 3.15, 20.282], [-3.042, 0.556, 20.269], [-7.786, 3.15, 20.286], [-9.036, 1.841, 21.602], [-4.272, 4.451, 21.624], [-9.035, 4.461, 21.601], [-4.272, 1.854, 21.627]]}}, {"contact_face": "(110)", "contact_strains_percent": [4.1, -5.8], "area_angstrom2": 49.7, "formula": "Ga48Hf12N48Ni20Si24", "electron_barrier_eV": 0.66, "hole_barrier_eV": 2.5, "interface_energy_J_per_m2": 1.54, "k_mesh": [6, 4, 1], "largest_force_eV_per_angstrom": 0.081, "relaxation_settled": true, "thickest_mixed_layer_angstrom": 0.0, "contact_atoms": 56, "contact_atoms_over_3.6_angstrom_from_the_semiconductors": 40, "structure_from_the_learned_potential": {"lattice_angstrom": [[0.0, 5.194, 0.0], [-9.565, 0.0, 0.0], [-3.984, 1.309, 37.875]], "species": ["Si", "Si", "Hf", "Hf", "Si", "Si", "Ni", "Ni", "Ni", "Ni", "Hf", "Si", "Hf", "Si", "Si", "Si", "Ga", "N", "N", "N", "Ga", "Ga", "N", "Ga", "Ga", "Ga", "N", "N", "N", "N", "N", "Ga", "Ga", "Ga", "N", "N", "N", "Ga", "Ga", "Ga", "Ga", "N", "Ga", "N", "Ga", "N", "Ga", "N", "Ga", "N", "Ga", "N", "Ga", "N", "Ga", "N", "Ga", "N", "Ga", "N", "Ga", "N", "Ga", "N", "Ga", "N", "Ga", "N", "Ga", "N", "Ga", "N", "Ga", "N", "Ga", "N", "Ga", "N", "Ga", "N", "Ga", "N", "Ga", "N", "Ga", "N", "Ga", "N", "Ga", "Ga", "Ga", "N", "N", "N", "Ga", "Ga", "Ga", "N", "N", "N", "N", "N", "Ga", "Ga", "Ga", "N", "Ga", "Ga", "N", "N", "N", "Ga", "Si", "Si", "Si", "Hf", "Si", "Hf", "Ni", "Ni", "Ni", "Ni", "Si", "Si", "Hf", "Hf", "Si", "Si", "Ni", "Ni", "Ni", "Ni", "Si", "Si", "Hf", "Hf", "Si", "Si", "Ni", "Ni", "Ni", "Ni", "Si", "Si", "Hf", "Hf", "Si", "Si", "Ni", "Ni", "Ni", "Ni"], "cartesian_positions_angstrom": [[-3.778, 4.648, -14.944], [-2.604, 1.455, -14.946], [-5.585, 1.722, -14.949], [-0.799, 4.347, -14.948], [-7.44, 4.086, -14.82], [-8.496, 1.967, -14.818], [-5.569, 4.262, -13.556], [-0.808, 1.832, -13.558], [-3.197, 3.06, -13.376], [-7.938, 0.418, -13.034], [-3.186, 0.47, -12.556], [-0.45, 0.075, -12.288], [-7.962, 3.023, -12.275], [-5.89, 0.834, -12.232], [-1.519, 3.185, -11.923], [-4.873, 2.892, -11.906], [-7.977, 5.23, -10.227], [-7.968, 3.236, -10.177], [-4.791, 3.252, -10.142], [-1.592, 3.191, -10.12], [-4.824, 5.232, -10.085], [-1.564, 5.207, -10.046], [-3.196, 0.636, -9.201], [-6.405, 2.591, -9.2], [-9.535, 2.584, -9.197], [-3.197, 2.589, -9.197], [-9.526, 0.633, -9.172], [-6.418, 0.637, -9.172], [-9.562, 3.228, -7.377], [-6.378, 3.23, -7.378], [-3.191, 3.228, -7.38], [-6.395, 5.183, -7.326], [-9.544, 5.182, -7.323], [-3.192, 5.178, -7.316], [-4.788, 0.635, -6.446], [-1.591, 0.632, -6.448], [-7.97, 0.638, -6.419], [-1.59, 2.59, -6.438], [-4.788, 2.591, -6.436], [-7.97, 2.591, -6.429], [-4.784, -0.0, -4.585], [-4.783, 3.237, -4.613], [-1.593, -0.001, -4.586], [-1.595, 3.236, -4.615], [-7.97, -0.002, -4.576], [-7.971, 3.238, -4.608], [-6.377, 2.599, -3.682], [-6.377, 0.642, -3.682], [-3.188, 2.599, -3.682], [-3.188, 0.642, -3.682], [0.0, 2.599, -3.682], [0.0, 0.642, -3.682], [-3.188, 0.002, -1.841], [-3.188, 3.239, -1.841], [0.0, 0.002, -1.841], [0.0, 3.239, -1.841], [-6.377, 0.002, -1.841], [-6.377, 3.239, -1.841], [-4.783, 2.599, -0.92], [-4.783, 0.642, -0.92], [-1.594, 2.599, -0.92], [-1.594, 0.642, -0.92], [-7.971, 2.599, -0.92], [-7.971, 0.642, -0.92], [-1.594, 0.002, 0.92], [-1.594, 3.239, 0.92], [-7.971, 0.002, 0.92], [-7.971, 3.239, 0.92], [-4.783, 0.002, 0.92], [-4.783, 3.239, 0.92], [-3.188, 2.599, 1.841], [-3.188, 0.642, 1.841], [0.0, 2.599, 1.841], [0.0, 0.642, 1.841], [-6.377, 2.599, 1.841], [-6.377, 0.642, 1.841], [0.0, 0.002, 3.682], [0.0, 3.239, 3.682], [-6.377, 0.002, 3.682], [-6.377, 3.239, 3.682], [-3.188, 0.002, 3.682], [-3.188, 3.239, 3.682], [-1.595, 2.599, 4.586], [-1.595, 0.642, 4.613], [-7.97, 2.598, 4.587], [-7.972, 0.642, 4.614], [-4.782, 2.597, 4.576], [-4.783, 0.643, 4.607], [-4.781, 5.194, 6.43], [-1.599, 5.194, 6.436], [-7.967, 5.193, 6.438], [-4.781, 3.241, 6.418], [-1.599, 3.238, 6.445], [-7.966, 3.236, 6.448], [-0.003, 2.59, 7.316], [-6.354, 2.594, 7.323], [-3.206, 2.595, 7.327], [-3.19, 0.642, 7.378], [-6.373, 0.64, 7.377], [-0.002, 0.639, 7.38], [-3.228, 3.246, 9.172], [-6.336, 3.244, 9.171], [-0.008, 5.198, 9.196], [-6.345, 5.194, 9.197], [-3.215, 5.2, 9.201], [-0.006, 3.245, 9.199], [-7.939, 2.626, 10.044], [-1.633, 2.648, 10.084], [-7.968, 0.607, 10.119], [-1.601, 0.668, 10.144], [-4.779, 0.653, 10.178], [-4.786, 2.648, 10.227], [-1.683, 0.313, 11.91], [-7.896, 0.6, 11.92], [-2.703, 3.448, 12.233], [-4.769, 0.443, 12.277], [-6.828, 2.681, 12.29], [0.001, 3.089, 12.557], [-4.751, 3.037, 13.034], [-0.004, 0.486, 13.377], [-7.182, 4.444, 13.555], [-2.38, 1.685, 13.563], [-5.306, 4.581, 14.82], [-4.25, 1.507, 14.824], [-2.396, 4.337, 14.95], [-7.177, 1.766, 14.951], [-8.979, 4.069, 14.944], [-0.59, 2.068, 14.951], [-2.448, 1.758, 16.176], [-7.116, 4.348, 16.161], [-0.002, 0.466, 16.318], [-4.785, 3.046, 16.339], [-1.808, 0.129, 17.585], [-6.592, 2.727, 17.608], [-4.791, 0.452, 17.58], [0.003, 3.053, 17.61], [-2.984, 3.385, 17.613], [-7.753, 0.774, 17.585], [-4.79, 3.053, 18.91], [0.004, 0.45, 18.895], [-2.388, 1.747, 18.968], [-7.179, 4.354, 18.985], [-4.194, 1.419, 20.267], [-8.988, 4.029, 20.292], [-7.179, 1.754, 20.267], [-2.39, 4.342, 20.299], [-5.368, 4.671, 20.296], [-0.585, 2.079, 20.269], [-7.18, 4.358, 21.56], [-2.39, 1.741, 21.54], [-4.724, 3.044, 21.71], [-0.056, 0.455, 21.711]]}, "structure_relaxed_in_r2scan": {"lattice_angstrom": [[0.0, 5.194, 0.0], [-9.565, 0.0, 0.0], [-3.996, 1.302, 37.895]], "species": ["Si", "Si", "Hf", "Hf", "Si", "Si", "Ni", "Ni", "Ni", "Ni", "Hf", "Si", "Hf", "Si", "Si", "Si", "Ga", "N", "N", "N", "Ga", "Ga", "N", "Ga", "Ga", "Ga", "N", "N", "N", "N", "N", "Ga", "Ga", "Ga", "N", "N", "N", "Ga", "Ga", "Ga", "Ga", "N", "Ga", "N", "Ga", "N", "Ga", "N", "Ga", "N", "Ga", "N", "Ga", "N", "Ga", "N", "Ga", "N", "Ga", "N", "Ga", "N", "Ga", "N", "Ga", "N", "Ga", "N", "Ga", "N", "Ga", "N", "Ga", "N", "Ga", "N", "Ga", "N", "Ga", "N", "Ga", "N", "Ga", "N", "Ga", "N", "Ga", "N", "Ga", "Ga", "Ga", "N", "N", "N", "Ga", "Ga", "Ga", "N", "N", "N", "N", "N", "Ga", "Ga", "Ga", "N", "Ga", "Ga", "N", "N", "N", "Ga", "Si", "Si", "Si", "Hf", "Si", "Hf", "Ni", "Ni", "Ni", "Ni", "Si", "Si", "Hf", "Hf", "Si", "Si", "Ni", "Ni", "Ni", "Ni", "Si", "Si", "Hf", "Hf", "Si", "Si", "Ni", "Ni", "Ni", "Ni", "Si", "Si", "Hf", "Hf", "Si", "Si", "Ni", "Ni", "Ni", "Ni"], "cartesian_positions_angstrom": [[-3.773, 4.644, -14.961], [-2.598, 1.483, -14.955], [-5.574, 1.762, -14.971], [-0.799, 4.341, -14.97], [-7.44, 4.105, -14.815], [-8.483, 1.968, -14.815], [-5.568, 4.301, -13.564], [-0.795, 1.815, -13.563], [-3.188, 3.076, -13.331], [-7.929, 0.427, -12.985], [-3.185, 0.482, -12.586], [-0.445, 0.057, -12.305], [-7.965, 3.028, -12.299], [-5.886, 0.875, -12.243], [-1.476, 3.168, -11.923], [-4.897, 2.93, -11.915], [-7.981, 5.238, -10.259], [-7.967, 3.243, -10.162], [-4.792, 3.269, -10.129], [-1.592, 3.207, -10.109], [-4.796, 5.261, -10.109], [-1.591, 5.244, -10.082], [-3.195, 0.662, -9.14], [-6.403, 2.602, -9.218], [-9.537, 2.599, -9.211], [-3.198, 2.607, -9.209], [-9.532, 0.648, -9.179], [-6.417, 0.649, -9.177], [-9.562, 3.238, -7.364], [-6.379, 3.237, -7.366], [-3.191, 3.241, -7.364], [-6.394, 5.192, -7.355], [-9.548, 5.193, -7.353], [-3.192, 5.192, -7.32], [-4.794, 0.641, -6.43], [-1.585, 0.64, -6.433], [-7.972, 0.643, -6.42], [-1.592, 2.596, -6.447], [-4.788, 2.596, -6.445], [-7.97, 2.596, -6.44], [-4.786, 0.001, -4.596], [-4.783, 3.239, -4.601], [-1.591, 0.001, -4.597], [-1.594, 3.238, -4.603], [-7.971, -0.0, -4.594], [-7.971, 3.239, -4.598], [-6.377, 2.599, -3.682], [-6.377, 0.642, -3.682], [-3.188, 2.599, -3.682], [-3.188, 0.642, -3.682], [0.0, 2.599, -3.682], [0.0, 0.642, -3.682], [-3.188, 0.002, -1.841], [-3.188, 3.239, -1.841], [0.0, 0.002, -1.841], [0.0, 3.239, -1.841], [-6.377, 0.002, -1.841], [-6.377, 3.239, -1.841], [-4.783, 2.599, -0.92], [-4.783, 0.642, -0.92], [-1.594, 2.599, -0.92], [-1.594, 0.642, -0.92], [-7.971, 2.599, -0.92], [-7.971, 0.642, -0.92], [-1.594, 0.002, 0.92], [-1.594, 3.239, 0.92], [-7.971, 0.002, 0.92], [-7.971, 3.239, 0.92], [-4.783, 0.002, 0.92], [-4.783, 3.239, 0.92], [-3.188, 2.599, 1.841], [-3.188, 0.642, 1.841], [0.0, 2.599, 1.841], [0.0, 0.642, 1.841], [-6.377, 2.599, 1.841], [-6.377, 0.642, 1.841], [0.0, 0.002, 3.682], [0.0, 3.239, 3.682], [-6.377, 0.002, 3.682], [-6.377, 3.239, 3.682], [-3.188, 0.002, 3.682], [-3.188, 3.239, 3.682], [-1.597, 2.598, 4.596], [-1.594, 0.642, 4.601], [-7.968, 2.598, 4.597], [-7.971, 0.642, 4.603], [-4.782, 2.597, 4.593], [-4.782, 0.642, 4.598], [-4.78, 5.194, 6.439], [-1.598, 5.194, 6.444], [-7.968, 5.193, 6.446], [-4.782, 3.241, 6.419], [-1.604, 3.239, 6.43], [-7.961, 3.238, 6.432], [-0.002, 2.596, 7.32], [-6.358, 2.597, 7.352], [-3.204, 2.596, 7.354], [-3.19, 0.642, 7.364], [-6.373, 0.642, 7.363], [-0.002, 0.645, 7.363], [-3.226, 3.248, 9.175], [-6.339, 3.247, 9.178], [-0.007, 5.206, 9.208], [-6.346, 5.197, 9.21], [-3.213, 5.2, 9.215], [-0.003, 3.26, 9.14], [-7.963, 2.648, 10.082], [-1.605, 2.666, 10.107], [-7.966, 0.612, 10.108], [-1.602, 0.673, 10.125], [-4.777, 0.648, 10.161], [-4.788, 2.644, 10.258], [-1.71, 0.337, 11.91], [-7.851, 0.576, 11.921], [-2.693, 3.473, 12.24], [-4.772, 0.433, 12.298], [-6.816, 2.656, 12.306], [0.005, 3.081, 12.586], [-4.732, 3.027, 12.985], [-0.001, 0.482, 13.321], [-7.179, 4.414, 13.562], [-2.383, 1.705, 13.564], [-5.298, 4.572, 14.813], [-4.254, 1.513, 14.816], [-2.392, 4.358, 14.971], [-7.184, 1.745, 14.973], [-8.986, 4.092, 14.956], [-0.586, 2.047, 14.958], [-2.46, 1.764, 16.184], [-7.1, 4.338, 16.17], [-0.004, 0.473, 16.366], [-4.786, 3.042, 16.339], [-1.811, 0.14, 17.604], [-6.584, 2.713, 17.616], [-4.785, 0.447, 17.58], [-0.0, 3.064, 17.604], [-2.994, 3.396, 17.617], [-7.753, 0.762, 17.595], [-4.792, 3.04, 18.919], [0.007, 0.471, 18.923], [-2.39, 1.767, 18.971], [-7.188, 4.336, 18.979], [-4.191, 1.41, 20.271], [-8.992, 4.041, 20.303], [-7.176, 1.754, 20.286], [-2.398, 4.353, 20.317], [-5.372, 4.661, 20.295], [-0.601, 2.097, 20.28], [-7.181, 4.362, 21.54], [-2.398, 1.746, 21.551], [-4.712, 3.038, 21.715], [-0.08, 0.468, 21.715]]}}], "notes_on_the_results": {"notes": ["the search could add or remove atoms at the chemical potentials given, as if from a reservoir, and the interface energy includes what that gained; had the two crystals been their only source, with pure elements left over, the same cells would give 2.08 J/m², or less if those elements reacted in turn"]}, "run_times": ["structure search with the learned potential PET-MAD, 2 runs (152 atoms): 496 to 581 s each on 16 vCPUs (AMD EPYC, Intel Xeon).", "r²SCAN relaxation in our DFT code, 2 runs (152 atoms): 309 to 542 s each on 16 vCPUs (AMD EPYC).", "r²SCAN single point in our DFT code (152 atoms): 2,499 s on 16 vCPUs (AMD EPYC).", "r²SCAN single point in our DFT code (152 atoms): 299 s on 16 vCPUs (Intel Xeon)."]}